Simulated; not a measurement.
{"property": "capture of carriers at a defect's level", "host": "monoclinic HfO₂", "formula": "HfO2", "space_group": "P2_1/c", "defect": "Ag on a site of Hf", "symbol": "Ag_Hf", "level": "(+2/+1)", "method": "Every value is calculated by DFT, and not measured, in our plane-wave PAW DFT code. Each is under its method's name: the screened hybrid HSE06; DD-r²SCAN, which is r²SCAN with a share of 1/ε∞ = 0.22 of unscreened exact exchange; the middle-range hybrid HISS; or plain r²SCAN, whose gap is too narrow. The cell has 144 sites, on r²SCAN's lattice, with one mean-value k-point and smooth cutoffs centred on 510 eV (HSE06 and HISS) and 540 eV (DD-r²SCAN and r²SCAN). Each charge's start came from a search of many sites, shapes and spins in r²SCAN and HSE06. HSE06 relaxed those starts. To find two states that a downhill path joins, one charge's structure is then given the other charge and relaxed. Each method relaxed both states at those spins, and followed each along the line through the minima, with closed shells kept unpolarised. Lower electronic states were searched for at both minima's structures, and not at the other points. The points take a looser SCF tolerance than the default, which moved a test's energy by under 0.2 meV. Where the carrier leaves its orbital on the defect, the difference of the two curves is extended as a straight line. Levels have Kumagai and Oba's correction (Phys. Rev. B 89, 195205), and count from that method's own band edges. The ions beyond the cell are added, as a second vibration that a point charge displaces, to the relaxation energies, Huang–Rhys factors, light, barriers and cross-sections. Cross-sections follow Alkauskas, Yan and Van de Walle (Phys. Rev. B 90, 075202), on each method's anharmonic curves. All take HSE06's electron–phonon coupling with the bands within 26 meV of the edge, uncorrected for the cell's charge, and a point charge's Sommerfeld factor at HSE06's harmonic mean mass. That analysis is by our own code. There is no spin–orbit coupling, dispersion term, vibrational entropy or narrowing of the gap by vibrations.", "lab_check": {"result": "This kind missed most of the marks that were set before it was compared with measurements. Only its levels passed. The figures are HSE06's, mostly for Si, Ge and GaN, and no gate oxide or silicon nitride was checked.", "levels": "Passed in HSE06 and DD-r²SCAN, and missed in the other two. 55 of 57 were found, and missed by 0.13 eV on average (10% of the gap), and by up to 0.67. DD-r²SCAN's missed by 0.13, HISS's by 0.18 and r²SCAN's by 0.28. Differences within a host missed by 0.14 eV, which is 90% of their mean size, though those over 0.2 eV had the right sign in 93% of pairs. The only three in oxides (Ga₂O₃ and ZnO) were all about 0.4 eV too shallow (34 to 71% of their depth). HSE06's gaps of GaN and AlN are 8% too narrow, and the other hybrids' 5 to 16% too wide. Oxides' gaps may be further off.", "relaxation_energies": "Missed. 20 were too large by 0.17 eV on average (53% of the measured mean), as an offset and not a factor, and the other hybrids' were larger still. In GaN about 0.07 eV of that comes from how the measured ones are defined. Changes within a host were good to 28%, and those over 0.1 eV had the right sign in 96% of pairs. Ten phonon energies were 37% too low, largely as they leave out the ions beyond the cell.", "light": "Missed. All 16 energies were too low, by 0.45 eV on average (17%; DD-r²SCAN's missed by 12% and HISS's by 11%) and by up to 1.3 in ZnO, though changes over 0.2 eV within a host all had the right sign. Ten widths in GaN were within 11% on average, but their order was unreliable.", "cross_sections": "Missed badly. 30 of 44 got a value. The 16 that release under three times their relaxation energy were off by a median factor of 10, and by up to 10⁵. The other 14 were off by a median factor of about 6,000, and by up to 10¹⁰ or more, nearly all too low, as were all 7 at attractive centres.", "barriers": "Missed. The cross-sections' own had a value for only 11, which missed by 0.02 eV on average, or as much as their size. Of the 16 classical barriers on the curves, 8 were under 0.1 eV, and the rest were 0.12 to 2.3 eV. So a high barrier or a small cross-section here doesn't show that the real capture is slow."}, "known_error": "A random sample, of 69 levels of 25 defects, was repeated in HSE06 in a cell about twice as large, at one k-point. In gaps over 2 eV the levels moved by 0.3% of the gap on average, the relaxation energies by 1.5% of their mean and the barriers by 5% of theirs. In narrower gaps those were 1.3%, 7% and 27%, the last mostly in a few cases. Cross-sections typically moved under twofold, but at worst by over 10⁵ (in Ge). By the later, fuller set of those repeats, about one in nine distances between the minima, and one in seven Huang–Rhys factors, moved by 10% or more. Searching 26 crossings in all coordinates changed their barriers by about 20% of their mean, and lowered 5 by over 0.1 eV. In a small cell, VASP's HSE06 repeated 172 sums of the two relaxation energies to 0.3% of their mean in the wider gaps, and to 0.5% in the narrower. In one more it ended in another electronic state, and was 55% higher. A barrier that rests on an extended curve is rough. Searching 47 defects again, with three times the random moves, found a state that was over 0.1 eV lower at 5 of their 154 stable charges (3%), all in oxides.", "definitions": "Q is the mass-weighted distance along the straight line from the higher charge's minimum (x = 0) to the lower's (x = 1). A charge's relaxation energy is its energy at the other's structure above its own minimum. Its phonon energy is from the cell's curvature along Q about that minimum, and its Huang–Rhys factor counts the phonons in its relaxation. A barrier on the curves is the least classical energy at which the two states meet, with the carrier at its band's edge. Tunnelling or a crossing off the line can make a real activation energy far lower, and a repulsive centre's field adds to it. Marcus's is (released − λ)²/4λ, for the mean relaxation energy λ, where the two are within twofold. A capture is inverted if it releases more than the final charge's relaxation energy. Light's energies are vertical ones, between the level and that band's edge. They're given where they lie in the gap and both charges keep the carrier on the defect, and don't show that it glows. A width is at half height, for a Gaussian. It takes one vibration along the line for all those in the cell, and so is narrower than they would give wherever soft and stiff ones both take part. A cross-section is for direct capture by many phonons alone, into one final structure, and is the coefficient over √(3kT/m), with the density-of-states mass. It leaves out capture through excited or hydrogen-like states, other vibrations, Auger capture and light, so a real one can be far larger. The carrier is taken to be in its band, though many oxides trap holes by themselves. A host's atom between the sites, with an empty site beside it, has sometimes just swung aside by about 1 Å, with its bonds whole. A small v is a vacancy.", "notes_with_values_in_HSE06_unless_they_name_another_method": ["In this host HSE06 traps a hole with no defect, about 0.11 eV from its band's edge. So a defect binds one only by as much as its level is deeper than that.", "Some of these results are doubtful; see the notes after them."], "band_gap_eV": {"HSE06": 5.72, "DD-r²SCAN": 6.58, "HISS": 6.58, "r²SCAN": 4.59}, "level_above_valence_band_eV": {"HSE06": 0.24, "DD-r²SCAN": 0.72, "HISS": 0.73}, "distance_between_the_minima_u½Å": {"HSE06": 2.97, "DD-r²SCAN": 3.13, "HISS": 3.24}, "longest_move_of_an_atom_Å": {"HSE06": 0.13, "DD-r²SCAN": 0.13, "HISS": 0.13}, "part_of_each_relaxation_energy_from_ions_beyond_the_cell_eV": 0.28, "states": [{"charge": 2, "net_spin_μB": 1, "structure_in_HSE06": "One Ag lies on a 7-fold site of Hf, with 6 O at 1.95 to 2.09 Å.", "relaxation_is_a_rough_one_from_an_extended_curve_in": "HSE06 and DD-r²SCAN", "relaxation_energy_eV": {"HSE06": 0.95, "DD-r²SCAN": 1.11, "HISS": 1.23}, "phonon_energy_meV": {"HSE06": 26, "DD-r²SCAN": 27, "HISS": 28}, "Huang_Rhys_factor": {"HSE06": 28.0, "DD-r²SCAN": 34.0, "HISS": 38.0}}, {"charge": 1, "net_spin_μB": 0, "structure_in_HSE06": "One Ag lies on a 7-fold site of Hf, with 6 O at 1.95 to 2.12 Å.", "relaxation_energy_eV": {"HSE06": 1.15, "DD-r²SCAN": 1.23, "HISS": 1.33}, "phonon_energy_meV": {"HSE06": 30, "DD-r²SCAN": 30, "HISS": 30}, "Huang_Rhys_factor": {"HSE06": 33.0, "DD-r²SCAN": 36.0, "HISS": 38.0}}], "electron_capture": {"reaction": "Ag_Hf(+2) + e⁻ → Ag_Hf(+1)", "centre": "attractive", "energy_released_eV": {"HSE06": 5.48, "DD-r²SCAN": 5.86, "HISS": 5.85}, "barrier_rests_on_an_extended_curve_in": "HSE06, DD-r²SCAN and HISS", "barrier_on_the_curves_eV": {"HSE06": "over 2.5", "DD-r²SCAN": "over 2.5", "HISS": "over 2.5"}, "Marcus's_barrier_eV": {"HSE06": "over 2.5", "DD-r²SCAN": "over 2.5", "HISS": "over 2.5"}, "emitted_light_eV": {"HSE06": 4.33, "DD-r²SCAN": 4.63, "HISS": 4.52}, "its_width_at_0_K_eV": {"HSE06": 0.52, "DD-r²SCAN": 0.53, "HISS": 0.54}, "doubts_on_the_cross_section": "In HSE06 the capture releases over three times its relaxation energy, where one vibration gives far too little, and other routes usually take over. An attractive centre often captures much faster through its hydrogen-like states.", "direct_multiphonon_cross_section_at_300_K_cm²": {"HSE06": "under 1e-24", "DD-r²SCAN": "under 1e-24", "HISS": "under 1e-24"}, "in_HSE06": {"coupling_eV_per_u½Å": 0.005, "coupling_taken_at": "Ag_Hf(+2)", "Sommerfeld_factor_at_300_K": 21.0}}, "hole_capture": {"reaction": "Ag_Hf(+1) + h⁺ → Ag_Hf(+2)", "centre": "repulsive", "energy_released_eV": {"HSE06": 0.24, "DD-r²SCAN": 0.72, "HISS": 0.73}, "barrier_rests_on_an_extended_curve_in": "DD-r²SCAN", "barrier_on_the_curves_eV": {"HSE06": 0.16, "DD-r²SCAN": 0.04, "HISS": 0.06}, "Marcus's_barrier_eV": {"HSE06": 0.16, "DD-r²SCAN": 0.04, "HISS": 0.06}, "absorbed_light_that_frees_the_carrier_eV": {"HSE06": 1.39, "DD-r²SCAN": 1.95, "HISS": 2.06}, "direct_multiphonon_cross_section_at_300_K_cm²": {"HSE06": 1.2e-20, "DD-r²SCAN": 1.3e-18, "HISS": 6.7e-19}, "its_range_among_the_hybrids_in_decades": 2.0, "in_HSE06": {"coupling_eV_per_u½Å": 0.011, "coupling_taken_at": "Ag_Hf(+2)", "Sommerfeld_factor_at_300_K": 0.0014, "coefficient_at_300_K_cm³_per_s": 8.2e-14, "cross_section_cm²": {"150 K": 8.8e-23, "450 K": 1.2e-19}, "its_activation_energy_near_300_K_eV": 0.16}}, "agreement_between_methods": {"the_level_lies": {"in the gap's lower half": "HSE06, DD-r²SCAN and HISS"}, "the_lower_barrier_on_the_curves_is": {"the hole's": "HSE06, DD-r²SCAN and HISS"}, "the_electron's_capture_is": {"inverted": "HSE06, DD-r²SCAN and HISS"}, "the_hole's_capture_is": {"not inverted": "HSE06, DD-r²SCAN and HISS"}, "range_of_λ_among_the_hybrids_as_percent_of_its_mean": 20}, "atoms_in_HSE06": {"orbital_that_takes_the_carrier": "By Löwdin's projections at x = 0.5 and one k-point, which can make like atoms differ, it has 60% on O7 (mostly p), 10% on O8 (mostly p) and 6% on O6 (mostly p), and 4% on the half of the atoms that is furthest from the defect.", "bonds_and_near_distances_that_change_most_Å_from_+2_to_+1": ["Hf2–O7 2.196 → 2.055", "Hf4–O6 2.500 → 2.396", "Hf3–O7 2.153 → 2.060", "Hf1–O7 2.205 → 2.115", "Hf3–O10 2.086 → 2.158", "Hf1–O9 2.010 → 2.082"], "columns": "atom | place at x = 0, in Å from the defect's middle | move to x = 1, in Å | moments at x = 0 and 1, in μB | Bader charges likewise", "nearest_atoms": ["Ag1 | 0.00 0.00 0.00 | 0.01 -0.01 -0.01 | 0.00 0.00 | 1.59 1.59", "O1 | 1.71 -0.93 0.05 | 0.01 -0.01 0.01 | -0.01 0.00 | -1.05 -1.05", "O2 | 0.69 0.77 1.66 | 0.01 0.01 -0.01 | -0.02 0.00 | -1.03 -1.03", "O3 | 0.93 1.52 -0.94 | 0.07 -0.02 0.02 | 0.04 0.00 | -1.08 -1.08", "O4 | -1.07 -1.43 0.95 | -0.01 0.00 0.01 | -0.01 0.00 | -1.17 -1.18", "O5 | -1.58 1.17 0.63 | 0.01 -0.01 0.04 | 0.03 0.00 | -1.18 -1.19", "O6 | -0.76 -1.11 -1.60 | 0.03 -0.09 0.01 | 0.07 0.00 | -1.17 -1.19", "O7 | -1.44 1.31 -2.07 | 0.07 0.01 0.01 | 0.72 0.00 | -0.87 -1.35", "Hf1 | -2.34 2.74 -0.66 | 0.05 -0.06 -0.08 | 0.00 0.00 | 2.77 2.79", "Hf2 | 0.36 2.26 -2.90 | -0.07 -0.04 0.02 | 0.00 0.00 | 2.78 2.77", "Hf3 | -1.90 -0.35 -3.36 | 0.03 0.09 0.07 | 0.00 0.00 | 2.77 2.77", "Hf4 | 0.39 -2.93 -2.88 | -0.02 0.02 0.01 | 0.00 0.00 | 2.76 2.77", "O8 | -3.02 3.31 -2.58 | -0.08 0.10 0.02 | 0.09 0.00 | -1.31 -1.35", "O9 | -3.49 4.23 0.04 | 0.01 -0.04 0.01 | 0.00 0.00 | -1.35 -1.36", "O10 | -2.62 -1.00 -5.21 | 0.01 0.03 0.02 | 0.00 0.00 | -1.35 -1.36"]}, "curves_in_HSE06": {"columns": "x | Q in u½Å | the cell's energy in eV above its own minimum, of Ag_Hf(+2) | of Ag_Hf(+1). Brackets mark a point that the curve leaves out, as one charge's electrons are changing their state there or before it, and a dash one that wasn't obtained.", "points": ["-1.85 | -5.51 | 2.597 | (5.631)", "-1.36 | -4.04 | 1.399 | (4.083)", "-0.89 | -2.65 | 0.601 | 2.796", "-0.44 | -1.30 | 0.144 | 1.719", "0.00 | 0.00 | 0.000 | 0.867", "0.25 | 0.74 | 0.046 | 0.496", "0.50 | 1.49 | 0.180 | 0.224", "0.75 | 2.23 | 0.386 | 0.057", "1.00 | 2.97 | (0.457) | 0.000", "1.39 | 4.14 | (0.589) | 0.147", "1.79 | 5.33 | (1.027) | 0.610", "2.19 | 6.50 | (1.800) | 1.412", "2.59 | 7.71 | (2.970) | 2.615"]}, "repeats": {"HSE06_in_96_sites_at_one_k_point": {"note": "A relaxation energy is a rough one, from an extended curve.", "level_above_valence_band_eV": 0.27, "distance_u½Å": 2.89, "relaxation_energies_eV": [0.99, 1.16], "barriers_eV": {"electron": "over 2.5", "hole": 0.15}}, "HSE06_in_288_sites_at_one_k_point": {"note": "A relaxation energy is a rough one, from an extended curve.", "level_above_valence_band_eV": 0.25, "distance_u½Å": 3.13, "relaxation_energies_eV": [1.02, 1.15], "barriers_eV": {"electron": "over 2.5"}, "cross_sections_at_300_K_cm²": {"electron": "under 1e-24", "hole": 2.6e-20}}}, "host_crystal": {"primitive_cell_Å": ["5.1136 0.0000 -0.0068", "0.0000 5.1816 0.0000", "-0.8647 0.0000 5.2237"], "supercell_matrix": [[-1, 2, -1], [1, 2, 1], [2, -1, -1]], "nearest_image_Å": 12.4, "means_over_directions_in_r²SCAN": {"optical_permittivity": 4.55, "static_permittivity": 17.6, "mean_longitudinal_optical_phonon_meV": 83}, "masses_of_one_band_and_valley_in_HSE06": {"electron": {"density_of_states": 1.6, "harmonic_mean": 1.3}, "hole": {"density_of_states": 3.1, "harmonic_mean": 2.7}}}, "notes_on_the_results": {"notes_with_values_in_HSE06_unless_they_name_another_method": ["This Ag_Hf(+1) lies 1.08 eV above the lowest that was found at that charge, and so is metastable. The level between the two charges' lowest states is at -0.85 eV from the valence band's edge.", "In r²SCAN a carrier spread over the cell on relaxing, so there are no values.", "With no defect, this host traps two holes in HSE06 as an O–O bond, and this level is little deeper than that, if at all. "]}, "run_times": ["HSE06 relaxation and search for lower electronic states in our DFT code, 3 runs (144 atoms): 33 to 42 s each on one H200.", "HSE06 in our DFT code: both charges' relaxations, the points of both curves, and the searches for lower electronic states, 3 runs (96 to 288 atoms): 188 to 935 s each on one H200.", "HSE06 relaxation of the perfect supercell, and band edges in the primitive cell, in our DFT code, 3 runs (96 to 288 atoms): 12 to 42 s each on one H200.", "HSE06 electron–phonon couplings with the band edges in our DFT code, 2 runs (144 to 288 atoms): 124 to 502 s each on one H200.", "DD-r²SCAN in our DFT code: both charges' relaxations, the points of both curves, and the searches for lower electronic states (144 atoms): 489 s on one H200.", "DD-r²SCAN relaxation of the perfect supercell, and band edges in the primitive cell, in our DFT code (144 atoms): 17 s on one H200.", "HISS in our DFT code: both charges' relaxations, the points of both curves, and the searches for lower electronic states (144 atoms): 339 s on one H200.", "HISS relaxation of the perfect supercell, and band edges in the primitive cell, in our DFT code (144 atoms): 49 s on one H200.", "r²SCAN in our DFT code: both charges' relaxations, the points of both curves, and the searches for lower electronic states (144 atoms): 1,376 s on 32 vCPUs (AMD EPYC).", "r²SCAN relaxation of the perfect supercell, and band edges in the primitive cell, in our DFT code (144 atoms): 20 s on 32 vCPUs (AMD EPYC)."]}